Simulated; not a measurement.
{"material": "amorphous La₇₀Hf₃₀ oxide", "nominal_atomic_percent": {"Hf": 11.32, "La": 26.42, "O": 62.26}, "how_its_cells_were_made": "The learned potential PET-MAD-S 1.6 cooled 6 melts of about 98 atoms (starting temperature 4300 to 4500 K) at 95 to 290 K/ps, with its pressure corrected to DFT's, to 45% of their starting temperature, and then to 300 K in a few ps. VASP, in r²SCAN+rVV10 without spin, then relaxed each glass's atoms and volume at 0 K. Springs kept the hot anions from pairing. So fast a quench leaves more disorder than a real glass has, and the composition may really crystallise or unmix.", "cell": "Number 2 of 6. One cell's values scatter about the glass's.", "atoms_in_the_cell": {"Hf": 11, "La": 26, "O": 61}, "structure": {"method": "A learned potential's quench, last relaxed in r²SCAN+rVV10 by our DFT code.", "cubic_cell_side_angstrom": 11.419, "positions_angstrom": {"Hf": [[8.07, 11.13, 4.78], [5.14, 10.49, 5.74], [2.74, 9.21, 8.71], [11.07, 4.62, 9.37], [4.15, 0.84, 8.79], [4.49, 11.17, 0.53], [0.84, 3.73, 3.86], [4.71, 6.79, 6.17], [6.52, 2.09, 10.67], [3.7, 5.13, 3.62], [0.63, 0.69, 9.21]], "La": [[2.76, 0.86, 3.97], [0.89, 10.44, 0.79], [0.93, 6.17, 0.6], [9.56, 3.39, 6.06], [10.64, 1.01, 3.36], [6.18, 1.79, 2.82], [8.23, 7.76, 6.22], [8.45, 10.81, 0.58], [5.73, 3.28, 6.15], [10.44, 8.89, 9.31], [8.15, 5.08, 3.52], [6.41, 8.28, 2.89], [5.59, 5.0, 0.65], [6.2, 8.97, 9.35], [0.59, 6.64, 6.63], [8.76, 6.96, 0.11], [10.28, 8.29, 2.89], [2.53, 2.83, 0.68], [3.79, 7.99, 0.46], [8.38, 0.61, 8.16], [2.39, 8.47, 3.71], [1.84, 3.0, 6.98], [9.67, 2.99, 0.58], [11.4, 10.17, 6.01], [7.65, 5.05, 8.55], [3.75, 5.63, 9.2]], "O": [[10.1, 6.17, 1.7], [8.33, 0.58, 2.95], [6.34, 0.62, 0.71], [9.33, 0.92, 5.75], [9.15, 4.59, 10.4], [8.25, 10.0, 9.75], [8.3, 7.33, 3.97], [5.68, 9.47, 0.47], [8.17, 5.38, 5.9], [1.5, 4.99, 8.38], [7.15, 10.58, 6.56], [7.77, 7.42, 8.61], [7.14, 6.24, 1.69], [0.74, 10.63, 3.46], [8.23, 8.8, 1.68], [10.59, 11.09, 8.19], [11.0, 6.57, 10.08], [10.28, 8.29, 7.04], [1.25, 2.2, 2.53], [5.37, 5.41, 4.74], [3.21, 10.0, 1.59], [7.71, 2.88, 7.47], [1.05, 10.09, 9.79], [6.27, 10.51, 3.93], [2.14, 0.68, 8.01], [2.89, 3.55, 4.74], [5.98, 3.92, 10.02], [4.4, 10.47, 7.68], [10.44, 0.62, 1.05], [3.18, 5.15, 0.01], [0.36, 7.99, 4.71], [4.16, 6.92, 2.57], [1.76, 5.11, 2.74], [6.15, 0.82, 9.03], [4.31, 1.59, 10.72], [0.74, 1.87, 5.15], [0.33, 4.55, 5.61], [9.41, 9.75, 4.67], [7.32, 3.02, 4.44], [3.94, 1.12, 2.0], [8.45, 1.61, 10.43], [0.32, 3.93, 11.27], [10.26, 3.49, 3.4], [5.73, 8.35, 5.51], [10.03, 5.04, 7.76], [2.95, 6.54, 5.28], [2.48, 7.69, 10.01], [4.02, 2.61, 7.85], [11.35, 2.55, 8.62], [1.47, 1.08, 10.96], [4.95, 1.07, 5.25], [5.37, 5.37, 7.43], [5.45, 6.94, 10.49], [4.56, 3.83, 2.39], [10.39, 9.1, 0.28], [4.05, 7.74, 7.88], [1.23, 8.13, 1.74], [3.81, 10.4, 10.14], [1.45, 8.89, 7.28], [3.34, 10.2, 4.93], [7.19, 3.16, 1.05]]}}, "density": {"method": "The volume that VASP's r²SCAN+rVV10 gave after the learned potential's quench.", "known_error": "It was 4% from the measured density (root mean square) in 45 oxide glasses and dense films.", "g_per_cm3": 7.31}, "thermal_conductivity": {"method": "Calculated by the harmonic theory of Allen and Feldman, in r²SCAN+rVV10 without spin, by our plane-wave PAW DFT code. That relaxed the cell's atoms again at its volume, to 0.003 eV/Å, and found its force constants by perturbation theory, at 500 eV and Γ. They were interpolated to 4×4×4 wavevectors, with the long-ranged forces of the Born charges. A mode's diffusivity sums its couplings to the others by the heat flux, and we gave that sum's delta function a Gaussian's standard deviation of 0.87 meV, which is four spacings of the lower half of the modes. The modes have Bose–Einstein statistics, and the structure is frozen at every temperature. Anharmonicity, the long free paths of sound waves, any electrons' heat and a film's interfaces are left out.", "known_error": "It usually reads low, and it failed its check on films. For about 55 bulk oxide glasses at room temperature, it gave a median 0.8 of the measured value, and 0.65 to 1.1 for eight in ten. About a quarter of those were measured as diffusivities, which we multiplied by our own heat capacities. For 19 oxide and nitride films the median was 0.8 too, but that range was 0.5 to 1.6, and it predicted the changes between one laboratory's films no better than assuming none. In–Zn and In–Ga–Zn oxides read 0.45 to 0.75, and no oxide of Hf or Zr could be checked. Other temperatures are nearly unchecked, and the cold values can be much lower still, as Si₃N₄'s was at 100 K.", "cautions": ["Some of these results are doubtful; see the notes after them."], "at_300_k_w_per_m_k": 0.772, "along_x_y_and_z_at_300_k_w_per_m_k": [0.749, 0.763, 0.804], "by_temperature_w_per_m_k": {"100 K": 0.432, "150 K": 0.573, "200 K": 0.668, "250 K": 0.73, "300 K": 0.772, "400 K": 0.821, "500 K": 0.847, "600 K": 0.862}, "notes_on_the_results": {"cautions": ["In this cell, the Bragg reflections are near or over our limit for a glass, so there may be some crystalline order."]}}, "dielectric_response": {"method": "Perturbation theory in r²SCAN+rVV10 by our DFT code, on a shifted 2×2×2 mesh, with the ions' part from the harmonic modes at Γ. One soft mode can dominate that part in a cell.", "known_error": "These weren't themselves checked against measurements. In 356 oxide cells both constants were a median 2% above those of a method in VASP, whose static constant erred by about 25% against measured oxides. That one was 1.6 to 1.8 times too high for five of nine films with much La or Zr, and only 0.4 to 0.6 of the four highest measured constants, those of Nb₂O₅, SrTa₂O₆, LaLuO₃ and a bismuth borate.", "electronic_dielectric_constant": 4.38, "static_dielectric_constant": 25.4, "mean_born_charges_e": {"Hf": 4.74, "La": 4.14, "O": -2.62}}, "notes_on_the_results": {"remarks": ["2 of the 6 melts showed Bragg peaks at first, and ended amorphous only when cooled again, faster."]}, "run_times": ["r²SCAN+rVV10 relaxation, perturbation theory with a field and Allen–Feldman sums in our DFT code (98 atoms): 793 s on 16 vCPUs (AMD EPYC)."]}